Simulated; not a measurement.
{"formula": "LiMnVO4", "space_group": "Cmcm", "property": "quasiparticle band gap", "method": {"name": "G₀W₀ from r²SCAN, without phonons or spin–orbit coupling, but for the values that name the coupling", "program": "VASP 6.6.1", "known_error": "In our tests on 16 magnetic insulators of 3d metals, G₀W₀ from r²SCAN missed the measured gap, mostly an optical one, by 0.35 eV on average and by 1.1 at worst, and was usually too narrow."}, "notes": ["The d orbitals of Mn are filled as in the ground state, but neither r²SCAN nor G₀W₀ has a U.", "Whether the gap is direct is judged in the zone of the magnetic cell, which is twice as large as the crystal's primitive cell and folds its bands.", "Excitations within a partly filled d shell can absorb light far below this gap.", "VASP gives the quasiparticle levels, in the ground state's magnetic order, and our own scripts extrapolate them in k-points and basis and interpolate them between k-points.", "The remaining notes are on the crystal's structure and ground state.", "r²SCAN+U can choose the wrong magnetic order, or give one to a crystal that really has none."], "values": {"band_gap_eV": 3.34, "gap_type": "indirect, but nearly direct", "least_direct_gap_eV": 3.42, "numerical_error_eV": 0.18, "band_gap_with_spin_orbit_eV": 3.34, "band_gap_in_r²SCAN_eV": 1.98, "quasiparticle_weight_at_valence_top": 0.68, "quasiparticle_weight_at_conduction_bottom": 0.69}, "structure": {"cell": {"a": 5.781, "b": 8.685, "c": 6.302}, "sites": [["Li", "4c", 0, 0.3383, 0.25], ["Mn", "4a", 0, 0, 0], ["V", "4c", 0, 0.6442, 0.25], ["O", "8f", 0, 0.2445, 0.5296], ["O", "8g", 0.2372, 0.5195, 0.25]], "relaxed_in": "r²SCAN+U (U = 1.7 eV on Mn and 1 eV on V)", "starting_structure": "a measured one from the Crystallography Open Database"}, "ground_state": {"method": "r²SCAN+U", "program": "our DFT code", "energy_above_hull_meV_per_atom": 0, "band_gap_eV": 2.49, "magnetic_order": "antiferromagnetic"}, "notes_on_the_results": {"notes": ["By their charge within the atoms' spheres, the states at the top are 63% Mn d and 24% O p, and those at the bottom 72% V d and 12% O p. In these runs r²SCAN's own gap is 1.98 eV. The electrons' permittivity ε∞, in the RPA on r²SCAN's orbitals, is 4.5 on the finest mesh. The quasiparticles' weights Z are 0.68 at the top and 0.69 at the bottom.", "Convergence: meshes of 2 and 8 k-points, with the screening and the empty bands cut off at 100 eV, put the two edge states 3.78 eV apart. Extrapolating the mesh changes that by −0.01 eV, and extrapolating the basis by −0.43 eV. These steps are numerical, and only their sum is G₀W₀'s gap. The basis's effect was found on a coarse mesh, in the chemical cell with parallel spins, with cutoffs of up to 350 eV, and carried to these states by a fit on their orbitals. The gap's numerical error is about ±0.18 eV, mostly from the basis.", "With spin–orbit coupling and the spins along c, the gap is 3.34 eV. The shifts are those of like states in self-consistent r²SCAN+U, at the edges' k-points and others near them in energy. That run has a U of 4 eV, starts from the collinear filling of the d orbitals, and tries no other."]}, "run_times": {"this_property": ["VASP, G₀W₀@r²SCAN quasiparticle energies with ground states in r²SCAN+U and r²SCAN, 2 runs (100 eV screening cutoff, spin-polarised): 4.3 min (14 atoms, 3 k-points, 416 bands) and 20 min (28 atoms, 2 k-points, 832 bands) on 16 vCPUs (AMD EPYC).", "VASP, G₀W₀@r²SCAN quasiparticle energies with ground states in r²SCAN+U and r²SCAN, 3 runs (spin-polarised): from 13 min (14 atoms, 3 k-points, 1,568 bands, 260 eV screening cutoff) to 58 min (28 atoms, 2×2×2 k-mesh, 832 bands, 100 eV screening cutoff) on 32 vCPUs (AMD EPYC), summing to 1.8 h.", "VASP, r²SCAN+U band energies with and without spin–orbit coupling, including ground states in r²SCAN+U and r²SCAN (28 atoms, 2 k-points, spin-polarised): 55 min on 16 vCPUs (AMD EPYC).", "Together these used 78 vCPU-hours."]}}